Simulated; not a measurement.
{"formula": "Ca2FeH6", "space_group": "Fm-3m", "property": "Mössbauer parameters", "of": {"nucleus": "57Fe"}, "method": {"name": "r²SCAN", "program": "dft", "known_error": "In our tests its isomer shifts missed 37 measured ones by 0.07 mm/s on average, and its splittings were typically a quarter off, but far more in FeSi, FeP and FeSe and where d orbitals are nearly degenerate."}, "notes": ["The parameters are for atoms at rest. Velocities are for the γ ray of 14.41 keV.", "The isomer shift is against α-iron, at room temperature, from the density at the nucleus by a straight line that is fitted to the measured shifts of 37 sites.", "The remaining notes are on the crystal's structure and ground state.", "The gap in r²SCAN is typically 20 to 30% too narrow, by our tests."], "structure": {"cell": {"a": 6.981}, "sites": [["Ca", "8c", 0.25, 0.25, 0.25], ["Fe", "4a", 0, 0, 0], ["H", "24e", 0.2283, 0, 0]], "relaxed_in": "r²SCAN", "starting_structure": "a calculated one from the Materials Project"}, "values": {"sites": {"Fe": {"isomer_shift_mm_per_s": 0.0, "quadrupole_splitting_mm_per_s": 0}}}, "ground_state": {"method": "r²SCAN", "program": "dft", "energy_above_hull_meV_per_atom": 0, "magnetic_order": "none"}, "notes_on_the_results": {"notes": ["By Löwdin's projections, Fe's d orbitals hold 7.10 electrons. These counts move charge from anions to cations, so they compare only between sites with like neighbours, and to about 0.03 electron."]}, "run_times": {"this_property": ["r²SCAN single point with electric field gradients (9 atoms, 432 k-points): 5 s on 4 vCPUs (Intel Xeon).", "r²SCAN single point (9 atoms, 432 k-points): 6 s on 4 vCPUs (Intel Xeon).", "Together these used 44 vCPU-seconds."]}}